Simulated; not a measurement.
{"formula": "RbCeMgCl6", "space_group": "P-31c", "property": "band gap", "method": {"name": "HSE06, without phonons or spin–orbit coupling", "program": "dft", "known_error": "We have no test on such magnets, and in our tests on 44 magnetic insulators of 3d metals HSE06 missed the measured gap by 0.7 eV on average."}, "notes": ["The remaining notes are on the crystal's structure and ground state.", "r²SCAN+U can choose the wrong magnetic order, or give one to a crystal that really has none."], "caution": "The crystal's structure or ground state is in some doubt; see the notes after the results.", "structure": {"cell": {"a": 6.932, "c": 14.223}, "sites": [["Rb", "2b", 0, 0, 0], ["Ce", "2c", "1/3", "2/3", 0.25], ["Mg", "2d", "2/3", "1/3", 0.25], ["Cl", "12i", 0.0272, 0.3836, 0.6461]], "relaxed_in": "r²SCAN+U (U = 1 eV on Ce)", "starting_structure": "a calculated one from the Alexandria database"}, "values": {"band_gap_eV": 4.85, "gap_type": "direct", "valence_top_at": "M", "conduction_bottom_at": "M", "least_direct_gap_eV": 4.85, "sizes_of_the_largest_moments_within_atomic_spheres_μB": {"Ce": 0.98}}, "ground_state": {"method": "r²SCAN+U", "program": "dft", "energy_above_hull_meV_per_atom": 36, "band_gap_eV": 2.16, "magnetic_order": "ferromagnetic", "kind_of_order_is_decided_in_this_method": false}, "notes_on_the_results": {"notes": ["Both edges belong to the majority spin.", "The remaining notes are on the crystal's structure and ground state.", "The magnetic order is undecided, since the lowest states are too close to rank with confidence."]}, "run_times": {"this_property": ["HSE06 single point with band energies (18 atoms, 18 k-points, bands at 3 k-points, spin-polarised): 4.0 min on 16 vCPUs (Intel Xeon)."]}}